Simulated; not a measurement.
{"formula": "Sr2Au7Ga2", "space_group": "C2/m", "property": "plasma frequency and Fermi velocity", "method": {"name": "r²SCAN", "program": "The DFT code and BoltzTraP2 26.3.1", "known_error": "In our tests on 28 metals, its plasma frequencies missed the measured ones by 13% in the median and were mostly too high, most of all in the magnets Fe and FeSn, at 1.7 and 2.6 times the measured."}, "notes": ["BoltzTraP2 interpolated the bands from 1814 irreducible k-points. The sums over the Fermi surface are at 300 K, without spin–orbit coupling. The plasma frequency is Drude's, unscreened. All electrons are taken to have one mean free path λ, which isn't calculated. Correlations that make electrons heavier are left out."], "structure": {"cell": {"a": 10.762, "b": 8.942, "c": 5.545, "beta": 115.44}, "sites": [["Sr", "4g", 0, 0.2504, 0], ["Au", "2c", 0, 0, 0.5], ["Au", "4i", 0.2603, 0, 0.0021], ["Au", "8j", 0.1628, 0.2578, 0.6416], ["Ga", "4i", 0.2627, 0, 0.51]], "relaxed_in": "r²SCAN", "starting_structure": "a calculated one from the Alexandria database"}, "values": {"plasma_frequency_eV": 4.89, "rms_fermi_velocity_1e5_m_per_s": 7.11, "resistivity_times_mean_free_path_1e-16_ohm_m2": 16.3, "lowest_plasma_frequency_eV": 3.23, "highest_plasma_frequency_eV": 5.74, "resistivity_times_mean_free_path_along_best_axis_1e-16_ohm_m2": 12.3, "resistivity_times_mean_free_path_along_worst_axis_1e-16_ohm_m2": 32.1}, "ground_state": {"method": "r²SCAN", "program": "dft", "energy_above_hull_meV_per_atom": 79, "magnetic_order": "none"}, "notes_on_the_results": {"notes": ["The plasma frequency is 5.74 eV along b, 5.32 at 5° from c and 3.23 at 5° from the normal to the bc plane, with a root mean square of 4.89. On their own k-mesh, these sums have 0.40 states per eV and atom at the Fermi level.", "The resistivity times λ is 12.3 × 10⁻¹⁶ Ω m² along b, 14.0 at 5° from c and 32.1 at 5° from the normal to the bc plane, with a harmonic mean of 16.3."]}, "run_times": {"this_property": ["r²SCAN single point with band energies, 8 runs (11 atoms, 180 k-points): from 18 s (bands at 93 k-points) to 64 s (bands at 320 k-points) on 16 vCPUs, summing to 5.2 min.", "BoltzTraP2, band interpolation and Boltzmann transport, 4 runs (11 atoms): from 9 s (5 bands, 93 irreducible k-points) to 32 s (6 bands, 1,814 irreducible k-points) on 4 vCPUs (AMD EPYC), summing to 66 s.", "Together these used 87 vCPU-minutes."]}}